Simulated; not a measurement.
{"fragment": "OOH", "formula": "HO2", "covered_by": "dmbd*, 2 in the cell, or 1.3 a nm²", "abbreviations": {"dmbd": "2,3-dimethylbutadiene, C6H10"}, "face": "Ru(0001)", "about": "Part of a network of reactions for the thermal atomic layer deposition of Ru on itself. The slab was cut from the crystal at rev-vdW-DF2's lattice (a = 2.711, c = 4.276 Å), and is 6.4 Å thick, with its lowest 50% of atoms held. In rev-vdW-DF2's tests of this slab with Cl, CO and an adatom, a finer k-mesh than the energies' moved an energy of adsorption by up to 0.01 eV (0.5%), a wider cell (where the site was the same) by 0.01 eV (0.6%), and more held layers by 0.07 eV (3.3%), where the percentages are of those energies' mean size.", "method": "Plane-wave PAW DFT in our DFT code. rev-vdW-DF2 made the structures and vibrations, from starts that learned potentials proposed, and r²SCAN+rVV10, optB88-vdW and RPBE are single points on those structures. optB88-vdW is close kin to rev-vdW-DF2, so their agreement shows little. RPBE has no dispersion, so it binds large fragments too weakly, to the slab and to each other. A star marks what is adsorbed. Energies are electronic, with no zero-point energy unless they say so. PET-MAD ran with D3 dispersion. The slab is Ru100, with its lowest 50 atoms held, in a cell of 1.59 nm² by 25 Å, with a dipole correction. Its k-mesh is 2×2 shifted for structures and 3×3 shifted for energies, which are extrapolated from a Gaussian smearing of 0.2 eV. Each energy had a search for lower electronic states. rev-vdW-DF2's also tested for a magnet, and the other methods have spin only where it found one. In a bond or a structure the slab's atoms are marked (s) and the layer's (l), and z is from the slab's highest atom under the layer alone. Atoms count as bonded within 1.22 times the sum of their covalent radii plus 0.1 Å, and hollows of different stacking aren't told apart. The layer's copies are spectators, and whatever the equation names is added to them. Every structure has that same count, which stay whole on the slab but are arranged anew, and its energy is taken against the layer alone, as its own search arranged it, which needn't be the lowest way. What is added can squeeze the spectators into the rest of a small cell, which can cost more than on a wide face at this coverage. Only a metal atom that is added, bare or in a complex, may bond to spectators, and not if one of its ligands is their like. Any other bond to one counts as another species, and so as another step. Whether such a layer would form, or last at a process's temperature, isn't tested here.", "the_layer_alone_in_rev-vdW-DF2": {"copies_by_their_bonds": {"C to 1 Ru (×2); C to 2 Ru; C to 3 Ru; H to 1 Ru (×2)": 1, "C to 1 Ru (×3); C to 3 Ru": 1}}, "known_errors": ["Against 9 binding energies of H, O and small molecules on Ru, Rh and Ir, derived from measurements, the mean absolute error was 0.33 eV (29% of the mean size) in rev-vdW-DF2, 0.49 (43%) in r²SCAN+rVV10, 0.33 (29%) in optB88-vdW and 0.29 (25%) in RPBE. In rev-vdW-DF2, all of them were too strong. RPBE's error is mostly that of NH₃ and two alkanes, which it binds too weakly or not at all. In rev-vdW-DF2, 7 differences between them of over 0.2 eV (0.61 on average) were 25% off, and 100% had the right sign. So rev-vdW-DF2 missed our pass mark (0.2 eV and 25%, with differences under 50% off and 85% right in sign). Trends between faces are barely tested. No measured case had a halogen, a precursor or a large ligand, or was on Mo or a compound.", "That check is of clean faces. Among spectators only two values were checked, water's binding among O on Ru and CO's barrier to burning among O on Rh (with 0.44 of a layer, against the measured 0.5), and the mean absolute error was 0.18 eV (20% of the mean size) in rev-vdW-DF2, 0.33 (37%) in r²SCAN+rVV10, 0.18 (21%) in optB88-vdW and 0.27 (30%) in RPBE. These are too few for a pass.", "A lower arrangement may exist. A fragment that is no step's reactant has seldom had such a start.", "Of 161 random states and tops on covered faces, a search twice as long from another seed found one lower by over 0.1 eV for 29 (18%), by 1.12 eV at most, and only a higher one for 25. It found one for 1 of the 2 that had none.", "In 14 random cases with no spin in the narrower cells, VASP's r²SCAN+rVV10 gave the saddles' heights over their two ends within 0.008 eV of this program's on average (1.0% of their mean size), and 0.04 eV at worst."], "search": "The learned potential PET-MAD relaxed 69 starts, and then 32 changes to the lowest. Some were set aside, as it broke up (45 starts); a spectator broke up (9 starts); it bonded to a spectator (2 starts). Another learned potential relaxed the lowest again. DFT relaxed 4 of the proposed structures.", "outcome": "No minimum was found in which it and the layer both stay whole, with no bond between them that would count as another species. In rev-vdW-DF2 the lowest of the starts that broke gave OH* + O*.", "run_times": ["a search for a fragment's layers with the learned potential PET-MAD (212 atoms): 4,407 s on 16 vCPUs (AMD EPYC).", "anneals by molecular dynamics, and relaxations with a learned potential, and not DFT (132 atoms): 113 s on one shared H100.", "relaxations with a learned potential, and not DFT, 2 runs (132 to 135 atoms): 1 to 2 s each on one shared H100.", "rev-vdW-DF2 relaxation of a slab in our DFT code, 8 runs (132 to 135 atoms): 158 to 814 s each on 16 vCPUs (AMD EPYC, Intel Xeon).", "a run of our DFT code that needed more memory (132 atoms): 815 s on 16 vCPUs (AMD EPYC).", "rev-vdW-DF2 single point on a slab in our DFT code, with a search for lower electronic states (132 atoms): 463 s on 32 vCPUs (AMD EPYC).", "a search for a fragment's poses with the learned potential PET-MAD (103 atoms): 250 s on 16 vCPUs (Intel Xeon).", "a search for a fragment's poses among spectators with the learned potential PET-MAD (135 atoms): 603 s on 16 vCPUs (Intel Xeon).", "r²SCAN+rVV10 single point on a slab in our DFT code, with a search for lower electronic states (132 atoms): 349 s on 16 vCPUs (AMD EPYC).", "optB88-vdW single point on a slab in our DFT code, with a search for lower electronic states (132 atoms): 102 s on 16 vCPUs (AMD EPYC).", "RPBE single point on a slab in our DFT code, with a search for lower electronic states (132 atoms): 103 s on 16 vCPUs (AMD EPYC).", "rev-vdW-DF2 single point on a slab in our DFT code, with a search for lower electronic states (132 atoms): 83 s on 16 vCPUs (AMD EPYC)."]}